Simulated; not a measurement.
{"formula": "La3Pt3Bi4", "space_group": "I-43d", "property": "Bader charges", "method": {"name": "r²SCAN+rVV10, with Bader's analysis of the density", "program": "our DFT code", "known_error": "In our tests on over 100 crystals, our DFT code's and VASP's mean charges of an element differed by 0.01 e in the median, and by about 0.3 e at most, in perchlorates, where our DFT code's match a calculation with all the electrons."}, "notes": ["A Bader charge is not an oxidation state: in a salt it's usually smaller, and in an alloy it also counts how the atoms share the space.", "Our own script averages the atoms' charges, and gives any maximum of the density on a bond between two like atoms of a non-metal or metalloid to those atoms.", "Electrons between the atoms, as in an electride, count as an atom's unless the density has a maximum there.", "The values leave out spin–orbit coupling."], "structure": {"cell": {"a": 10.172}, "sites": [["La", "12a", 0.375, 0, 0.25], ["Pt", "12b", 0.875, 0, 0.25], ["Bi", "16c", 0.0845, 0.0845, 0.0845]], "relaxed_in": "r²SCAN+rVV10", "starting_structure": "a calculated one from the Materials Project"}, "values": {"mean_charges_e": {"La": 1.56, "Pt": -1.25, "Bi": -0.24}, "mean_basin_volumes_Å3": {"La": 22.1, "Pt": 25.6, "Bi": 30.0}}, "ground_state": {"method": "r²SCAN+rVV10", "program": "our DFT code", "energy_above_hull_meV_per_atom": 9, "magnetic_order": "none"}, "run_times": {"this_property": ["Our DFT code, r²SCAN+rVV10 single point with Bader charges (20 atoms, 6×6×6 k-mesh): 26 s on 16 vCPUs (AMD EPYC)."]}}